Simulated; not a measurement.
{"formula": "Co3O3(PO4)", "space_group": "R3m", "property": "refractive index and optical absorption", "method": {"name": "r²SCAN+U by independent particles, moved to HSE06's gap, without excitons, local fields, phonons or spin–orbit coupling", "program": "dft", "known_error": "We have no test on magnets, and in our tests on 54 other crystals with direct gaps over 1.2 eV, it missed the refractive index measured below the gap by 3% on average."}, "notes": ["In a magnet one shift for all transitions is crude, and those within an ion's own shell, which colour many such crystals, are missing.", "The onsets share the error of HSE06's gap. In our tests on 44 magnetic insulators of 3d metals, HSE06 missed the measured gap, mostly an edge of absorption, by 0.7 eV on average, and was usually too wide.", "The remaining notes are on the crystal's structure and ground state.", "In our tests on oxides, the gap in r²SCAN with a U missed measured ones by 0.5 eV on average, and was about as often too wide as too narrow.", "r²SCAN+U can choose the wrong magnetic order, or give one to a crystal that really has none."], "structure": {"cell": {"a": 7.869, "c": 6.85}, "sites": [["Co", "9b", 0.1313, 0.8687, 0], ["P", "3a", 0, 0, 0.6018], ["O", "3a", 0, 0, 0.8346], ["O", "9b", 0.2097, 0.7903, 0.7883], ["O", "9b", 0.2258, 0.7742, 0.211]], "relaxed_in": "r²SCAN+U (U = 2.3 eV on Co)", "starting_structure": "a calculated one from the Open Quantum Materials Database"}, "values": {"refractive_index_at_long_wavelengths": 2.14, "electronic_permittivity": 4.59, "refractive_index_at_589_nm": 2.28, "refractive_index_at_589_nm_by_polarisation": {"across c": 2.22, "along c": 2.41}, "birefringence_at_long_wavelengths": 0.152, "birefringence_at_589_nm": 0.196, "abbe_number": 9.2, "onset_of_direct_absorption_at_1_per_μm_eV": 2.97, "onset_above_band_gap_eV": 0.05, "onset_of_direct_absorption_at_10_per_μm_eV": 3.29, "direct_absorption_at_589_nm_per_μm": 0, "efficiency_of_an_ideal_solar_cell_0.5_μm_thick_by_direct_absorption_percent": 5.0}, "ground_state": {"method": "r²SCAN+U", "program": "dft", "energy_above_hull_meV_per_atom": 69, "magnetic_order": "antiferromagnetic", "kind_of_order_is_decided_in_this_method": false}, "notes_on_the_results": {"notes": ["Every transition is moved up by 1.28 eV, which makes the least direct gap 2.92 eV, as in HSE06. That is also its band gap.", "The transition across r²SCAN+U's least direct gap is forbidden or nearly so: its Kane energy 2|p|²/m is under 0.01 eV. No transition at that point up to 3.0 eV higher has a mean Kane energy of 1 eV.", "The polarisations' onsets lie close together: their spread, from where one reaches 1 per μm to where all do, is 0.03 eV.", "Up to 10 eV, the mean ε₂, smoothed by 0.1 eV, has peaks of 7.0 at 4.2 eV and 1.8 at 7.3 eV.", "Sunlight (AM1.5G) offers 2.3 mA/cm² above the band gap of 2.92 eV, of which a film 500 nm thick on a mirror, with no reflection at its front, absorbs 2.1. With only the radiative loss of a perfect absorber with that gap, a film's efficiency would be 5.0%."]}, "run_times": {"this_property": ["HSE06 single point with band energies (22 atoms, 32 k-points, bands at 1 k-point, spin-polarised): 45 s on 16 vCPUs (AMD EPYC).", "r²SCAN+U single point with independent-particle optics (22 atoms, 175 k-points, 186 bands, k·p interpolation between the k-points, spin-polarised): 67 s on 16 vCPUs (AMD EPYC).", "r²SCAN+U single point with independent-particle optics (22 atoms, 175 k-points, 1 k-point for the optics, 60 empty bands, spin-polarised): 40 s on 16 vCPUs (AMD EPYC).", "Together these used 41 vCPU-minutes."]}}